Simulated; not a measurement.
{"material": "Sb(0001) on C-ended W₂C(110) (ζ-Fe₂N structure)", "family": "metal films on conducting carbides and nitrides", "design": {"metal": "Sb(0001)", "substrate": "W2C(110):C"}, "interface": "Sb(0001) on C-ended W₂C(110) (ζ-Fe₂N structure)", "metal_structure": "α-arsenic", "model": "A clean film on a clean face, at 0 K. It is strained to a common cell with at least six of its atoms to a layer, and never to a smaller one or a multiple of that, even where the two lattices match, so it usually meets the face at many different sites. The work of adhesion is the work to part them, or twice the metal's surface energy if that is less. The contact angle follows from it by the Young–Dupré equation.", "method": "r²SCAN+rVV10 with PAW at 450 eV, in the DFT code. The learned potential PET-MAD searched for the face's reconstruction and the film's placing, and DFT relaxed the lowest that it found, with the ceramic's lower half held and the film's outer layers rigid. There is no dipole correction. Each material's crystal and surface energy, and an insulator's band edges, were calculated once beforehand, and aren't among this design's timed runs.", "check_against_measurements": {"summary": "The work of adhesion was compared with published wetting, mostly read at second hand (Samsonov 1980, Xiao 1996, Nicholas 1998, Frage 2002, and others). Nearly all is of liquid drops, whose works were divided by 0.78, the median ratio of the liquids' measured tensions to the calculated surface energies. Only six pairs on these crystals were scored, too few for a verdict. Changes between Ag, Cu, Co and Ni on TiN were 0.89 J/m² off, against 1.68 for predicting none. The one change of substrate was 2.7 J/m² off, against a single doubtful angle for Co on ZrN, so the least change is supported only for a change of metal. On TiN and TiC, Ag, Cu, Co and Sn came out 0.5 to 1.2 J/m² too high. Pairs that reacted in the laboratory or were disputed were left out, though some are allowed here, such as Co on TiC. The angle was not scored, and the height is unchecked. Those six are all on the rock salt structure. Two that were found later, Cu on Mo₂C and Ag on Ti₂SnC, were missed by 0.1 and 0.2 J/m². The second was calculated to wet fully, so its value is just twice silver's surface energy. The other structures are unchecked, as are films of Sb, Bi and compounds.", "properties": {"work of adhesion": {"bar": "missed, with an error in a change of 1.30 J/m² where at most 0.45 was allowed, on 4 independent changes where 8 were needed", "least_change_taken_as_resolved": "1.5 J/m²"}}}, "known_limit": "The work to part is the strained film's, while the metal's surface energy is the unstrained one. The contact angle, the cap on the work of adhesion and any interface energy therefore mix the two, and may be biased where the strain changes the film's area by over 5%, as it does in this cell. The size of that bias wasn't calculated.", "warnings": ["This face's ending names its highest atoms, or an ionic crystal's highest cation, which needn't make up its whole outer plane.", "To fit the cell, the film is strained by over 7% in one direction, far more than a thick film would hold. The work to part is that strained film's, while the metal's surface energy, which sets the contact angle and caps the work of adhesion, is the unstrained one."], "work_of_adhesion_J_per_m2": 0.6, "work_to_part_J_per_m2": 1.24, "work_to_part_before_sides_relax_J_per_m2": 1.49, "work_to_part_by_PET_MAD_J_per_m2": 0.86, "given_back_as_sides_relax_J_per_m2": {"film": 0.08, "ceramic": 0.16}, "contact_angle_degrees": 0, "metal_surface_energy_J_per_m2": 0.3, "ceramic_surface_energy_mean_of_both_faces_J_per_m2": 3.34, "first_layer_above_highest_ceramic_atom_angstrom": 2.35, "first_layer_to_nearest_ceramic_atom": {"Sb–W": {"least_angstrom": 2.74, "mean_angstrom": 2.84, "film_atoms": 8, "film_atoms_near_the_least": 8, "near_means_within_angstrom": 0.35}, "Sb–C": {"least_angstrom": 3.06, "mean_angstrom": 3.2, "film_atoms": 8, "film_atoms_near_the_least": 6, "near_means_within_angstrom": 0.35}}, "in_the_top_angstrom_of_a_cell_of_the_bare_face": "4 C and 2 W", "area_angstrom2": 119.7, "film_principal_strains": [0.0244, -0.0997], "angle_as_laid_between_film_shortest_in_plane_bond_and_face_shortest_repeat_degrees": 0.0, "k_mesh": [3, 2, 1], "crystals": ["W₂C is indexed in Pbcn, with a = 4.710 Å, b = 6.064 Å, c = 5.195 Å, as DFT relaxed it. It started from the Materials Project's entry mp-2034, which PET-MAD relaxed first.", "Sb is indexed in R-3m, with a = 4.328 Å, c = 11.344 Å, as DFT relaxed it. It started from the Crystallography Open Database's entry 9009655, which PET-MAD relaxed first."], "structure_relaxed_by_PET_MAD": {"cell_angstrom": [[7.679, 0.0, 0.0], [0.0, 15.585, 0.0], [0.0, 0.0, 33.063]], "elements": ["W", "W", "W", "W", "W", "W", "C", "C", "C", "C", "C", "C", "C", "C", "C", "C", "C", "C", "W", "W", "W", "W", "W", "W", "W", "W", "W", "W", "W", "W", "W", "W", "W", "W", "W", "W", "W", "W", "W", "W", "W", "W", "C", "C", "C", "C", "C", "C", "C", "C", "C", "C", "C", "C", "W", "W", "W", "W", "W", "W", "W", "W", "W", "W", "W", "W", "W", "W", "W", "W", "W", "W", "W", "W", "W", "W", "W", "W", "C", "C", "C", "C", "C", "C", "C", "C", "C", "C", "C", "C", "W", "W", "W", "W", "W", "W", "W", "W", "W", "W", "W", "W", "W", "W", "W", "W", "W", "W", "Sb", "Sb", "Sb", "Sb", "Sb", "Sb", "Sb", "Sb", "Sb", "Sb", "Sb", "Sb", "Sb", "Sb", "Sb", "Sb", "Sb", "Sb", "Sb", "Sb", "Sb", "Sb", "Sb", "Sb", "Sb", "Sb", "Sb", "Sb", "Sb", "Sb", "Sb", "Sb", "Sb", "Sb", "Sb", "Sb", "Sb", "Sb", "Sb", "Sb", "Sb", "Sb", "Sb", "Sb", "Sb", "Sb", "Sb", "Sb"], "positions_angstrom": [[2.964, 8.292, 15.632], [2.977, 3.114, 15.526], [2.98, 13.552, 15.547], [6.804, 9.888, 15.625], [6.82, 4.63, 15.548], [6.813, 15.068, 15.517], [1.06, 9.12, 15.727], [1.095, 3.939, 15.734], [1.078, 14.356, 15.7], [4.898, 9.059, 15.734], [4.918, 3.823, 15.702], [4.934, 14.238, 15.738], [3.681, 6.512, 14.836], [3.661, 1.293, 14.857], [3.655, 11.708, 14.908], [7.495, 6.473, 14.906], [7.501, 1.306, 14.857], [7.52, 11.67, 14.835], [1.752, 5.659, 14.67], [1.744, 0.467, 14.613], [1.766, 10.826, 14.663], [5.606, 7.354, 14.669], [5.586, 2.129, 14.615], [5.593, 12.521, 14.671], [4.4, 10.026, 13.893], [4.404, 4.824, 13.859], [4.391, 15.204, 13.864], [0.557, 8.154, 13.889], [0.547, 2.98, 13.863], [0.56, 13.358, 13.858], [3.197, 7.412, 12.906], [3.209, 2.21, 12.887], [3.214, 12.587, 12.9], [7.048, 5.597, 12.901], [7.045, 0.39, 12.884], [7.03, 10.771, 12.905], [2.014, 9.99, 12.05], [2.016, 4.803, 12.038], [2.018, 15.182, 12.024], [5.854, 8.194, 12.05], [5.858, 3.003, 12.022], [5.857, 13.382, 12.036], [3.95, 9.123, 11.989], [3.954, 3.931, 11.967], [3.954, 14.308, 11.972], [0.112, 9.062, 11.989], [0.116, 3.878, 11.973], [0.116, 14.254, 11.968], [6.624, 6.496, 11.039], [6.624, 1.3, 11.031], [6.623, 11.682, 11.042], [2.784, 6.503, 11.042], [2.785, 1.3, 11.032], [2.786, 11.688, 11.039], [4.701, 5.643, 11.035], [4.701, 0.437, 11.035], [4.698, 10.823, 11.041], [0.858, 7.36, 11.036], [0.862, 2.162, 11.03], [0.861, 12.54, 11.032], [7.377, 9.969, 10.085], [7.377, 4.774, 10.085], [7.377, 15.164, 10.085], [3.537, 8.214, 10.085], [3.537, 3.019, 10.085], [3.537, 13.409, 10.085], [6.082, 7.358, 9.182], [6.082, 2.163, 9.182], [6.082, 12.553, 9.182], [2.242, 5.629, 9.183], [2.242, 0.434, 9.183], [2.242, 10.824, 9.183], [4.942, 10.064, 8.243], [4.942, 4.869, 8.243], [4.942, 15.259, 8.243], [1.103, 8.118, 8.242], [1.103, 2.923, 8.242], [1.103, 13.314, 8.242], [6.859, 9.105, 8.284], [6.859, 3.91, 8.284], [6.859, 14.3, 8.284], [3.019, 9.078, 8.284], [3.019, 3.883, 8.284], [3.019, 14.273, 8.284], [3.2, 6.332, 5.502], [3.2, 1.137, 5.502], [3.2, 11.528, 5.502], [7.039, 6.655, 5.5], [7.039, 1.46, 5.5], [7.039, 11.85, 5.5], [0.01, 5.623, 7.279], [0.01, 0.428, 7.279], [0.01, 10.818, 7.279], [3.85, 7.365, 7.279], [3.85, 2.17, 7.279], [3.85, 12.56, 7.279], [2.428, 9.919, 6.526], [2.428, 4.724, 6.526], [2.428, 15.114, 6.526], [6.268, 8.265, 6.526], [6.268, 3.07, 6.526], [6.268, 13.46, 6.526], [1.415, 7.319, 5.757], [1.415, 2.124, 5.757], [1.415, 12.514, 5.757], [5.256, 5.668, 5.756], [5.256, 0.473, 5.756], [5.256, 10.864, 5.756], [2.938, 2.326, 18.177], [6.776, 0.221, 18.178], [2.874, 6.332, 17.907], [6.763, 4.317, 18.268], [2.808, 9.982, 18.031], [6.645, 8.126, 18.005], [2.921, 13.812, 18.269], [6.699, 11.776, 17.923], [8.134, 2.241, 19.675], [4.292, 0.302, 19.673], [8.227, 6.302, 19.671], [4.246, 4.358, 19.692], [8.076, 9.976, 19.717], [4.246, 8.124, 19.712], [8.074, 13.757, 19.676], [4.369, 11.82, 19.681], [5.823, 2.242, 22.272], [1.983, 0.294, 22.272], [5.823, 6.138, 22.272], [1.983, 4.19, 22.272], [5.823, 10.034, 22.272], [1.983, 8.086, 22.272], [5.823, 13.931, 22.272], [1.983, 11.983, 22.272], [3.263, 2.242, 23.782], [7.102, 0.294, 23.782], [3.263, 6.138, 23.782], [7.102, 4.19, 23.782], [3.263, 10.034, 23.782], [7.102, 8.086, 23.782], [3.263, 13.931, 23.782], [7.102, 11.983, 23.782], [8.382, 2.242, 26.053], [4.543, 0.294, 26.053], [8.382, 6.138, 26.053], [4.543, 4.19, 26.053], [8.382, 10.034, 26.053], [4.543, 8.086, 26.053], [8.382, 13.931, 26.053], [4.543, 11.983, 26.053], [5.823, 2.242, 27.563], [1.983, 0.294, 27.563], [5.823, 6.138, 27.563], [1.983, 4.19, 27.563], [5.823, 10.034, 27.563], [1.983, 8.086, 27.563], [5.823, 13.931, 27.563], [1.983, 11.983, 27.563]]}, "structure_relaxed_by_DFT": {"cell_angstrom": [[7.679, 0.0, 0.0], [0.0, 15.585, 0.0], [0.0, 0.0, 33.063]], "elements": ["W", "W", "W", "W", "W", "W", "C", "C", "C", "C", "C", "C", "C", "C", "C", "C", "C", "C", "W", "W", "W", "W", "W", "W", "W", "W", "W", "W", "W", "W", "W", "W", "W", "W", "W", "W", "W", "W", "W", "W", "W", "W", "C", "C", "C", "C", "C", "C", "C", "C", "C", "C", "C", "C", "W", "W", "W", "W", "W", "W", "W", "W", "W", "W", "W", "W", "W", "W", "W", "W", "W", "W", "W", "W", "W", "W", "W", "W", "C", "C", "C", "C", "C", "C", "C", "C", "C", "C", "C", "C", "W", "W", "W", "W", "W", "W", "W", "W", "W", "W", "W", "W", "W", "W", "W", "W", "W", "W", "Sb", "Sb", "Sb", "Sb", "Sb", "Sb", "Sb", "Sb", "Sb", "Sb", "Sb", "Sb", "Sb", "Sb", "Sb", "Sb", "Sb", "Sb", "Sb", "Sb", "Sb", "Sb", "Sb", "Sb", "Sb", "Sb", "Sb", "Sb", "Sb", "Sb", "Sb", "Sb", "Sb", "Sb", "Sb", "Sb", "Sb", "Sb", "Sb", "Sb", "Sb", "Sb", "Sb", "Sb", "Sb", "Sb", "Sb", "Sb"], "positions_angstrom": [[2.986, 8.294, 15.638], [2.99, 3.132, 15.528], [2.998, 13.546, 15.532], [6.825, 9.881, 15.637], [6.838, 4.633, 15.535], [6.83, 15.048, 15.525], [1.096, 9.132, 15.7], [1.113, 3.937, 15.722], [1.104, 14.356, 15.71], [4.933, 9.047, 15.7], [4.944, 3.824, 15.708], [4.954, 14.24, 15.722], [3.678, 6.513, 14.81], [3.654, 1.298, 14.87], [3.641, 11.703, 14.915], [7.482, 6.475, 14.913], [7.493, 1.297, 14.872], [7.516, 11.666, 14.813], [1.729, 5.644, 14.624], [1.725, 0.449, 14.597], [1.736, 10.798, 14.603], [5.576, 7.381, 14.602], [5.565, 2.147, 14.596], [5.568, 12.534, 14.624], [4.4, 10.028, 13.848], [4.407, 4.814, 13.839], [4.394, 15.214, 13.836], [0.561, 8.152, 13.848], [0.555, 2.965, 13.835], [0.567, 13.364, 13.84], [3.219, 7.395, 12.896], [3.239, 2.184, 12.894], [3.256, 12.562, 12.887], [7.096, 5.618, 12.886], [7.079, 0.412, 12.893], [7.059, 10.785, 12.898], [2.019, 9.97, 12.009], [2.023, 4.788, 12.002], [2.022, 15.172, 12.004], [5.858, 8.211, 12.007], [5.861, 3.009, 12.002], [5.862, 13.392, 12.003], [3.954, 9.123, 11.966], [3.955, 3.925, 11.956], [3.952, 14.309, 11.958], [0.114, 9.058, 11.966], [0.113, 3.872, 11.958], [0.115, 14.256, 11.957], [6.625, 6.491, 11.035], [6.627, 1.294, 11.031], [6.628, 11.679, 11.038], [2.788, 6.502, 11.037], [2.788, 1.303, 11.031], [2.785, 11.69, 11.035], [4.7, 5.638, 11.02], [4.701, 0.436, 11.027], [4.699, 10.826, 11.02], [0.86, 7.355, 11.02], [0.862, 2.16, 11.027], [0.86, 12.544, 11.022], [7.377, 9.969, 10.085], [7.377, 4.774, 10.085], [7.377, 15.164, 10.085], [3.537, 8.214, 10.085], [3.537, 3.019, 10.085], [3.537, 13.409, 10.085], [6.082, 7.358, 9.182], [6.082, 2.163, 9.182], [6.082, 12.553, 9.182], [2.242, 5.629, 9.183], [2.242, 0.434, 9.183], [2.242, 10.824, 9.183], [4.942, 10.064, 8.243], [4.942, 4.869, 8.243], [4.942, 15.259, 8.243], [1.103, 8.118, 8.242], [1.103, 2.923, 8.242], [1.103, 13.314, 8.242], [6.859, 9.105, 8.284], [6.859, 3.91, 8.284], [6.859, 14.3, 8.284], [3.019, 9.078, 8.284], [3.019, 3.883, 8.284], [3.019, 14.273, 8.284], [3.2, 6.332, 5.502], [3.2, 1.137, 5.502], [3.2, 11.528, 5.502], [7.039, 6.655, 5.5], [7.039, 1.46, 5.5], [7.039, 11.85, 5.5], [0.01, 5.623, 7.279], [0.01, 0.428, 7.279], [0.01, 10.818, 7.279], [3.85, 7.365, 7.279], [3.85, 2.17, 7.279], [3.85, 12.56, 7.279], [2.428, 9.919, 6.526], [2.428, 4.724, 6.526], [2.428, 15.114, 6.526], [6.268, 8.265, 6.526], [6.268, 3.07, 6.526], [6.268, 13.46, 6.526], [1.415, 7.319, 5.757], [1.415, 2.124, 5.757], [1.415, 12.514, 5.757], [5.256, 5.668, 5.756], [5.256, 0.473, 5.756], [5.256, 10.864, 5.756], [3.031, 2.323, 18.178], [6.871, 0.236, 18.184], [2.954, 6.269, 17.778], [6.803, 4.273, 18.248], [2.887, 9.902, 18.065], [6.728, 8.235, 18.052], [2.97, 13.862, 18.25], [6.793, 11.871, 17.806], [8.23, 2.258, 19.676], [4.387, 0.299, 19.676], [8.28, 6.32, 19.51], [4.312, 4.35, 19.713], [8.124, 10.09, 19.701], [4.288, 8.035, 19.694], [8.156, 13.79, 19.709], [4.436, 11.813, 19.525], [5.938, 2.241, 22.108], [2.098, 0.293, 22.108], [5.938, 6.137, 22.108], [2.098, 4.189, 22.108], [5.938, 10.034, 22.108], [2.098, 8.086, 22.108], [5.938, 13.93, 22.108], [2.098, 11.982, 22.108], [3.378, 2.241, 23.618], [7.217, 0.293, 23.618], [3.378, 6.137, 23.618], [7.217, 4.189, 23.618], [3.378, 10.034, 23.618], [7.217, 8.086, 23.618], [3.378, 13.93, 23.618], [7.217, 11.982, 23.618], [8.497, 2.241, 25.889], [4.658, 0.293, 25.889], [8.497, 6.137, 25.889], [4.658, 4.189, 25.889], [8.497, 10.034, 25.889], [4.658, 8.086, 25.889], [8.497, 13.93, 25.889], [4.658, 11.982, 25.889], [5.938, 2.241, 27.399], [2.098, 0.293, 27.399], [5.938, 6.137, 27.399], [2.098, 4.189, 27.399], [5.938, 10.034, 27.399], [2.098, 8.086, 27.399], [5.938, 13.93, 27.399], [2.098, 11.982, 27.399]]}, "work_of_adhesion_is_capped": "The calculated work to part is larger than the metal's own work of cohesion, so the work of adhesion is the latter. The work to part is the interface's, and a margin of under about 0.1 J/m² doesn't settle which would break first.", "run_times": ["search of a film's placings with PET-MAD (156 atoms): 97 s on 16 vCPUs (AMD EPYC).", "r²SCAN+rVV10 relaxation of a slab, 5 runs (48 to 156 atoms): 84 to 767 s each on 16 vCPUs (AMD EPYC, Intel Xeon)."]}